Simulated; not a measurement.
{"formula": "Rb2TeSe4", "space_group": "C2/m", "property": "quasiparticle band gap", "method": {"name": "G₀W₀ from r²SCAN, without phonons or spin–orbit coupling, but for the values that name the coupling", "program": "dft", "known_error": "In our tests on 16 semiconductors with heavy atoms, none an oxide, G₀W₀ from r²SCAN missed the measured band gap by 0.2 eV on average without spin–orbit coupling, and by 0.13 with it."}, "notes": ["For the gap with spin–orbit coupling, each band edge is moved as the coupling moves it in r²SCAN.", "The DFT code gives the quasiparticle levels, and our own scripts extrapolate them in plane waves and k-points and interpolate them onto a denser mesh of k-points.", "Coordinates of k are in the reciprocal axes of the conventional cell."], "values": {"band_gap_eV": 1.97, "gap_type": "indirect", "valence_top_at": "Γ", "conduction_bottom_at": "zone-boundary point k = (1, 0, −0.5)", "least_direct_gap_eV": 2.09, "least_direct_gap_at": "near k = (0.73, 0.41, −0.35)", "numerical_error_eV": 0.06, "quasiparticle_weight_at_valence_top": 0.74, "quasiparticle_weight_at_conduction_bottom": 0.75, "gap_between_the_same_states_in_r²SCAN_eV": 1.16, "gap_between_the_same_states_with_bare_exchange_eV": 6.7, "band_gap_with_spin_orbit_eV": 1.94, "least_direct_gap_with_spin_orbit_eV": 2.08}, "structure": {"cell": {"a": 10.995, "b": 8.561, "c": 5.283, "beta": 116.24}, "sites": [["Rb", "4i", 0.3235, 0, 0.6662], ["Te", "2a", 0, 0, 0], ["Se", "8j", 0.0849, 0.2373, 0.7381]], "relaxed_in": "r²SCAN+rVV10", "starting_structure": "a calculated one from the Materials Project"}, "ground_state": {"method": "r²SCAN+rVV10", "program": "dft", "energy_above_hull_meV_per_atom": 0, "band_gap_eV": 1.14, "band_gap_with_spin_orbit_eV": 1.11, "magnetic_order": "none"}, "notes_on_the_results": {"notes": ["G₀W₀ starts from r²SCAN without rVV10, whose gap on this structure is 1.16 eV.", "On 75 k-points, with the screening and the empty bands cut off at 100 eV, G₀W₀'s gap is an unconverged 1.93 eV. Extrapolating the mesh, from 32 and 75 points, changes that by 0.00 eV. Extrapolating the basis, by runs with harder PAW files and cutoffs of up to 260 eV on a coarser mesh, and by a remainder that is fitted to higher cutoffs in small cells, changes it by +0.05 eV. The numerical error is about ±0.06 eV, mostly from the basis."]}, "run_times": {"this_property": ["G₀W₀@r²SCAN quasiparticle energies with their ground state, 2 runs (7 atoms): 10 s (32 k-points, 555 bands, 100 eV screening cutoff) and 46 s (4 k-points, 2,172 bands, 260 eV screening cutoff) on 16 vCPUs (AMD EPYC).", "G₀W₀@r²SCAN quasiparticle energies with their ground state (7 atoms, 75 k-points, 555 bands, 100 eV screening cutoff): 13 s on 60 vCPUs (AMD EPYC).", "G₀W₀@r²SCAN quasiparticle energies with their ground state, 3 runs (7 atoms, 4 k-points): from 16 s (555 bands, 100 eV screening cutoff) to 34 s (1,122 bands, 165 eV screening cutoff) on 4 vCPUs (AMD EPYC), summing to 76 s.", "r²SCAN+rVV10 single point with band energies, 2 runs (7 atoms, 45 k-points): 5 s (bands at 3 k-points) and 8 s (bands at 23 k-points) on 4 vCPUs (Intel Xeon 6975P-C).", "r²SCAN single point, 2 runs (7 atoms): 6 s (45 k-points) and 8 s (180 k-points) on 4 vCPUs (AMD EPYC 9R45).", "r²SCAN single point with band energies, 3 runs (7 atoms, 45 k-points): from 5 s (bands at 1 k-point) to 9 s (bands at 32 k-points) on 4 vCPUs (AMD EPYC), summing to 21 s.", "r²SCAN+SOC single point with band energies (7 atoms, 45 k-points, with a search for the band edges over many further k-points): 57 s on 4 vCPUs (AMD EPYC 7R43).", "Together these used 40 vCPU-minutes."]}}